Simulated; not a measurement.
{"formula": "NaLiMgSi", "space_group": "F-43m", "property": "refractive index and optical absorption", "method": {"name": "r²SCAN by independent particles, moved to HSE06's gap, without excitons, local fields, phonons or spin–orbit coupling", "program": "dft", "known_error": "In our tests on 54 crystals with direct gaps over 1.2 eV, it missed the refractive index measured below the gap by 3% on average, while Abbe numbers were about a quarter too high, and absorption near the edge was often only half the measured."}, "caution": "Some of these results are doubtful; see the notes after them.", "structure": {"cell": {"a": 6.619}, "sites": [["Na", "4a", 0, 0, 0], ["Li", "4c", 0.25, 0.25, 0.25], ["Mg", "4d", 0.75, 0.75, 0.75], ["Si", "4b", 0.5, 0.5, 0.5]], "relaxed_in": "r²SCAN", "starting_structure": "a calculated one from the Alexandria database"}, "values": {"refractive_index_at_long_wavelengths": 3.69, "electronic_permittivity": 13.6, "refractive_index_at_589_nm": 5.46, "abbe_number": null, "onset_of_direct_absorption_at_1_per_μm_eV": 1.88, "onset_above_band_gap_eV": 1.47, "onset_of_direct_absorption_at_10_per_μm_eV": 2.1, "direct_absorption_at_589_nm_per_μm": 10, "efficiency_of_an_ideal_solar_cell_0.5_μm_thick_by_direct_absorption_percent": 2.1}, "ground_state": {"method": "r²SCAN", "program": "dft", "energy_above_hull_meV_per_atom": 49, "magnetic_order": "none"}, "notes_on_the_results": {"notes": ["Every transition is moved up by 0.02 eV, which makes the least direct gap 1.83 eV, as in HSE06. The band gap in HSE06 is 0.41 eV, and without phonons nothing is absorbed between the two.", "The transition across r²SCAN's least direct gap, at Γ, is allowed: its Kane energy 2|p|²/m is 12.27 eV, as a mean over polarisations. That is summed over the 3 transitions within about 0.03 eV of the lowest.", "Up to 9 eV, the mean ε₂, smoothed by 0.1 eV, has a peak of 57 at 2.9 eV.", "Light of 589 nm lies above the direct gap, so the index there is the real part of a complex one, which we haven't tested and which can change fast with the wavelength. The index rises by 1.1536 from 656 to 486 nm, for an Abbe number of 3.9, which doesn't count, since the crystal absorbs at or near those wavelengths.", "Sunlight (AM1.5G) offers 66.9 mA/cm² above the band gap of 0.41 eV, of which a film 500 nm thick on a mirror, with no reflection at its front, absorbs 17.7 by direct transitions. With only the radiative loss of a perfect absorber with that gap, a film's efficiency would be 2.1%. With so indirect a gap a real film also absorbs with a phonon's help, as silicon does, and could be far more efficient.", "The onsets share the error of HSE06's gap. In our tests on 27 semiconductors to which it gave under 1 eV, HSE06 missed the measured gap by 0.2 eV on average.", "The remaining notes are on the crystal's structure and ground state.", "In r²SCAN, a gap as narrow as this crystal's is often half the real one, or less."]}, "run_times": {"this_property": ["HSE06 single point with band energies (4 atoms, 6×6×6 k-mesh, bands at 1 k-point): 14 s on 16 vCPUs (Intel Xeon).", "r²SCAN single point with independent-particle optics (4 atoms, 432 k-points, 29 bands, k·p interpolation between the k-points): 19 s on 4 vCPUs (Intel Xeon).", "r²SCAN single point with independent-particle optics (4 atoms, 432 k-points, 1 k-point for the optics, 7 empty bands): 7 s on 4 vCPUs (Intel Xeon).", "Together these used 5.5 vCPU-minutes."]}}